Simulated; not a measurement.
{"series": "Loss of a proton from Hf(IV) with n × phosphate, at a net charge of 0", "what_changes": "the number of ligands, n", "about": "These values are gathered from the members' own records, and the series may have further members that aren't given here. A pair of members is compared in the methods that have both. The methods disagree on it if two put it in opposite orders, each by more than any stated margin, and it's otherwise too close to tell if one is within that margin. Signs are counted likewise. A percentage is null where the mean size is within the margin. Agreement between methods doesn't show that they're right.", "quantities": [{"quantity": "pKa, with 12 outer waters", "methods_and_checks": ["Single points in def2-TZVPD and SMD water, with any CCSD(T) in a local approximation (DLPNO) and near its basis limit, on B3LYP-D4's structures and vibrations of the lowest forms that a learned potential proposed, at 25 °C. Any CCSD(T) has ωB97M-V's outer waters. All methods share their arrangements, which scatter by about 6 kJ/mol a solute, so small differences between members may be chance. Against 183 pKa values of complexes and oxoacids that were measured, or follow from measured constants, ωB97M-V's values with 12 outer waters were 1.6 powers of ten off on average (26% of their mean size), with a mean error of −0.3. The other methods' average misses were: PBE0-D3(BJ) 2.2, r²SCAN-D4 2.6, CCSD(T) 2.1 (on 81). Between like-charged cases that differ only in the ion or the ligand, the 1548 changes were off by 55% of their measured mean size, and 90% of the 1221 of a power of ten or more had the right sign. Within one oxidation state, the 563 changes were off by 80% of their measured mean size, and 85% of the 362 of a power of ten or more had the right sign. The check of ωB97M-V, whose marks were 2 powers of ten, 50% and 85%, was missed. "], "members": [{"member": "n = 1", "note": "[Hf(HPO₄)(OH)₂(H₂O)₃] ⇌ [Hf(HPO₄)(OH)₃(H₂O)₂]⁻ + H⁺.", "ωB97M-V": 4.0, "PBE0-D3(BJ)": 1.0, "r²SCAN-D4": 2.3, "CCSD(T)": 4.7}, {"member": "n = 2", "note": "[Hf(HPO₄)(H₂PO₄)(OH)(H₂O)₃] ⇌ [Hf(HPO₄)₂(OH)(H₂O)₂]⁻ + H₂O + H⁺.", "ωB97M-V": 2.0, "PBE0-D3(BJ)": 0.0, "r²SCAN-D4": -0.2}], "agreement": {"margin": 0.5, "all methods": {"on_each_member's_sign": {"agree": 1, "disagree": 0, "too_close_to_tell": 1}, "on_each_pair's_order": {"agree": 1, "disagree": 0}}, "PBE0-D3(BJ) against ωB97M-V": {"on_each_member's_sign": {"agree": 1, "disagree": 0, "too_close_to_tell": 1}, "on_each_pair's_order": {"agree": 1, "disagree": 0}, "mean_difference": -2.5, "mean_absolute_difference_as_percent_of_the_mean_size": 83.3, "mean_absolute_difference_in_changes_between_members_as_percent_of_their_mean_size": 50.0}, "r²SCAN-D4 against ωB97M-V": {"on_each_member's_sign": {"agree": 1, "disagree": 0, "too_close_to_tell": 1}, "on_each_pair's_order": {"agree": 1, "disagree": 0}, "mean_difference": -1.95, "mean_absolute_difference_as_percent_of_the_mean_size": 65.0, "mean_absolute_difference_in_changes_between_members_as_percent_of_their_mean_size": 25.0}}}, {"quantity": "pKa, with no outer waters", "methods_and_checks": ["Single points in def2-TZVPD and SMD water, with any CCSD(T) in a local approximation (DLPNO) and near its basis limit, on B3LYP-D4's structures and vibrations of the lowest forms that a learned potential proposed, at 25 °C. Each species' form was chosen by ωB97M-V, allowing for outer waters, and so needn't be its lowest without them, or in another method. Against 184 pKa values of complexes and oxoacids that were measured, or follow from measured constants, ωB97M-V's values with no outer waters were 3.7 powers of ten off on average (61% of their mean size), with a mean error of −1.6. The other methods' average misses were: PBE0-D3(BJ) 3.7, r²SCAN-D4 3.6, LC-ωPBE-D3(BJ) 3.8, CCSD(T) 4.3 (on 98). Between like-charged cases that differ only in the ion or the ligand, the 1583 changes were off by 91% of their measured mean size, and 87% of the 1256 of a power of ten or more had the right sign. Within one oxidation state, the 564 changes were off by 118% of their measured mean size, and 85% of the 363 of a power of ten or more had the right sign. The check of ωB97M-V, whose marks were 2 powers of ten, 50% and 85%, was missed. "], "members": [{"member": "n = 1", "note": "[Hf(HPO₄)(OH)₂(H₂O)₃] ⇌ [Hf(HPO₄)(OH)₃(H₂O)₂]⁻ + H⁺.", "ωB97M-V": 1.7, "PBE0-D3(BJ)": 2.9, "r²SCAN-D4": 2.3, "LC-ωPBE-D3(BJ)": 3.8, "CCSD(T)": 4.1}, {"member": "n = 2", "note": "[Hf(HPO₄)(H₂PO₄)(OH)(H₂O)₃] ⇌ [Hf(HPO₄)₂(OH)(H₂O)₂]⁻ + H₂O + H⁺.", "ωB97M-V": -0.4, "PBE0-D3(BJ)": 2.2, "r²SCAN-D4": 1.4, "LC-ωPBE-D3(BJ)": 1.7}], "agreement": {"margin": 0.5, "all methods": {"on_each_member's_sign": {"agree": 1, "disagree": 0, "too_close_to_tell": 1}, "on_each_pair's_order": {"agree": 1, "disagree": 0}}, "PBE0-D3(BJ) against ωB97M-V": {"on_each_member's_sign": {"agree": 1, "disagree": 0, "too_close_to_tell": 1}, "on_each_pair's_order": {"agree": 1, "disagree": 0}, "mean_difference": 1.9, "mean_absolute_difference_as_percent_of_the_mean_size": 181.0, "mean_absolute_difference_in_changes_between_members_as_percent_of_their_mean_size": 66.7}, "r²SCAN-D4 against ωB97M-V": {"on_each_member's_sign": {"agree": 1, "disagree": 0, "too_close_to_tell": 1}, "on_each_pair's_order": {"agree": 1, "disagree": 0}, "mean_difference": 1.2, "mean_absolute_difference_as_percent_of_the_mean_size": 114.3, "mean_absolute_difference_in_changes_between_members_as_percent_of_their_mean_size": 57.1}, "LC-ωPBE-D3(BJ) against ωB97M-V": {"on_each_member's_sign": {"agree": 1, "disagree": 0, "too_close_to_tell": 1}, "on_each_pair's_order": {"agree": 1, "disagree": 0}, "mean_difference": 2.1, "mean_absolute_difference_as_percent_of_the_mean_size": 200.0, "mean_absolute_difference_in_changes_between_members_as_percent_of_their_mean_size": 0.0}}}]}